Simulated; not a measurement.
{"formula": "Ba3RhIn2", "space_group": "C2/c", "property": "orbital make-up of the electronic states", "method": {"name": "r²SCAN, with Löwdin's projections of the states", "program": "our DFT code", "known_error": "In our tests on 61 crystals, our DFT code and VASP agreed within 0.05 eV on a centre and 1 point on a share nine times in ten, but another choice of orbitals often changes a share by 10 to 60% of itself, and typically moves a centre by 0.1 eV, or by 0.3 for an early metal's d and 0.7 for a metal's p."}, "notes": ["Our DFT code projects the states on free atoms' orbitals, made orthogonal by Löwdin's method, and our own script averages over energy, so counts and shares are approximate.", "A shell's centre is the mean energy of the middle 80% of its filled states, over all its element's atoms, and its marks are the means around their 10% and 90% points. Its count includes its share of the bonds, so a formally empty shell has one too.", "Energies are from the Fermi level, and states are counted down to −12 eV, or −17 for Ba 5p, In 5s and In 5p. A shell may have gaps between its marks, so its centre is a mean and needn't be a level. Weight in a distant band can pull a mark far out, and the centre too.", "Densities of states are of both spins, and are converged to about 5%, except beside narrow peaks and in dips. Those at the Fermi level are averaged over about 0.1 eV, so beside a steep edge they take in its tail.", "The rest of the states lies in shells that aren't named, such as most elements' outer s, or in no orbital, as between the atoms. Most metals' empty p shells aren't projected on, so their neighbours' counts and shares take in part of that weight.", "The empty d shell of Ba is projected on for the shares, and not for the counts.", "The d shell of Ba is wide enough to take in part of the neighbours' states, so its weight at the Fermi level can be too high.", "These states are calculated without spin–orbit coupling, which would split Ba 5p and In 5p."], "values": {"filled_shells": {"Ba 5p": {"electrons_per_atom": 6.0, "centre_eV": -14.28, "lower_mark_eV": -14.7, "upper_mark_eV": -14.1}, "Rh 4d": {"electrons_per_atom": 8.8, "centre_eV": -2.08, "lower_mark_eV": -2.5, "upper_mark_eV": -1.4}, "In 5s": {"electrons_per_atom": 1.4, "centre_eV": -5.52, "lower_mark_eV": -6.5, "upper_mark_eV": -3.1}, "In 5p": {"electrons_per_atom": 2.9, "centre_eV": -1.52, "lower_mark_eV": -5.2, "upper_mark_eV": -0.3}}, "states_at_the_fermi_level_per_eV_per_atom": 0.63, "mean_states_per_eV_per_atom_in_ranges_from_the_fermi_level": {"−1.5 to 0 eV": 0.63, "−0.3 to 0 eV": 0.54, "0 to 0.3 eV": 0.59, "0 to 1.5 eV": 0.88}, "shares_at_the_fermi_level_percent": {"Ba 5d": 44, "In 5p": 33, "Rh 4d": 11, "In 5s": 1, "the rest": 11}, "states_at_the_fermi_level_per_eV_per_atom_of_its_element": {"Ba 5d": 0.56, "Rh 4d": 0.41, "In 5s": 0.013, "In 5p": 0.63}}, "structure": {"cell": {"a": 11.475, "b": 10.001, "c": 8.322, "beta": 105.99}, "sites": [["Ba", "4e", 0, 0.0702, 0.25], ["Ba", "8f", 0.1557, 0.4096, 0.9951], ["Rh", "4e", 0, 0.7665, 0.25], ["In", "8f", 0.1835, 0.2404, 0.6166]], "relaxed_in": "r²SCAN", "starting_structure": "a calculated one from the Alexandria database"}, "ground_state": {"method": "r²SCAN", "program": "our DFT code", "energy_above_hull_meV_per_atom": 37, "magnetic_order": "none"}, "notes_on_the_results": {"notes": ["Within 1.5 eV of the Fermi level the density of states, per eV and atom and averaged over about 0.1 eV, is highest (1.11) at +1.45 eV. Within 1.5 eV of the Fermi level it is lowest (0.44) at −0.25 eV."]}, "run_times": {"this_property": ["Our DFT code, r²SCAN single point with density of states, 2 runs (12 atoms, 5×5×5 k-mesh, 9×9×9 k-mesh for the density of states): 63 to 67 s each on 16 vCPUs (AMD EPYC).", "Of these, the runs added for the analysis of the shells (methods run: r²SCAN) used 18 vCPU-minutes.", "Of these, the runs added for the analysis of the Fermi level (methods run: r²SCAN) used 17 vCPU-minutes.", "A calculation may also rest on runs that weren't added for it."]}}